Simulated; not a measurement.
{"step": "CC(O)CHC(CF2)O* → CCCHC(CF2)O* + O*", "face": "θ-CuAl₂(101)", "about": "Part of a network of reactions for the thermal atomic layer deposition of CuAl2 on itself. The slab was cut from the crystal at rev-vdW-DF2's lattice (a = 6.044, c = 4.870 Å), and is 6.3 Å thick, with its lowest 42% of atoms held and Al and Cu outermost. In rev-vdW-DF2 its surface energy is 20% above that of the lowest face that was tried, (001), at chemical potentials midway between those of the film's equilibria with its two neighbouring solids. In rev-vdW-DF2's tests of this slab with Cl, CO and an adatom, a finer k-mesh than the energies' moved an energy of adsorption by up to 0.03 eV (2.5%), a wider cell (where the site was the same) by 0.01 eV (1.1%), and more held layers by 0.11 eV (10.4%), where the percentages are of those energies' mean size. By rev-vdW-DF2's static energies this ending would take up more Al even at the film's Al-poor limit, so a lone fragment here binds to a face that would probably be partly covered. The film is taken to be this form of the crystal, though it may grow in another, or be amorphous.", "method": "Plane-wave PAW DFT in our DFT code. rev-vdW-DF2 made the structures and vibrations, from starts that learned potentials proposed, and r²SCAN+rVV10, optB88-vdW and RPBE are single points on those structures. optB88-vdW is close kin to rev-vdW-DF2, so their agreement shows little, and RPBE has no dispersion, so it binds large fragments too weakly. A star marks what is adsorbed. Each fragment is alone in its cell on a clean face, where a film that grows is crowded and rough. Energies are electronic, with no zero-point energy unless they say so. The slab is Al48Cu24, with its lowest 30 atoms held, in a cell of 1.41 nm² by 25 Å, with a dipole correction. Its k-mesh is 2×2 shifted for structures and 3×3 shifted for energies, which are extrapolated from a Gaussian smearing of 0.2 eV. Each energy had a search for lower electronic states. rev-vdW-DF2's also tested for a magnet, and the other methods have spin only where it found one. Wavenumbers are with the slab held still, so by the reduced mass the stretch of a bond to one of its atoms is too low, by up to about half where that atom is much the lighter. Reactants and products are each at their lowest found, and apart, from runs that aren't among those timed here. Atoms count as bonded within 1.22 times the sum of their covalent radii plus 0.1 Å, and hollows of different stacking aren't told apart.", "search": "The learned potential PET-MAD began 18 scans and 40 guesses with the bonds half made, and refined the lowest, which it also tried at 24 other places. Another learned potential climbed from 32 copies of the lowest tops. DFT tried 3 of the lowest paths, and a lower one may exist. Moves between sites and conformers are taken to be faster than the step. One calculator jumped between all these structures, which is the likely cause of any warning on its trajectory's energy.", "known_errors": ["Against 15 barriers of small molecules on Ru, Rh, Ir and NiAl, derived from measurements (three are those of functionals that match molecular beams, one of them RPBE), the mean absolute error was 0.41 eV (46% of the mean size) in rev-vdW-DF2, 0.50 (55%) in r²SCAN+rVV10, 0.35 (39%) in optB88-vdW and 0.16 (18%) in RPBE. On average rev-vdW-DF2 put the 7 from the gas 0.56 eV (77%) too low, the 5 splittings on the surface 0.29 eV (31%) too low and the 3 recombinations 0.28 eV (22%) too high. In rev-vdW-DF2, 29 differences between them of over 0.2 eV (0.87 on average) were 58% off, and 86% had the right sign. So rev-vdW-DF2 missed our pass mark (0.2 eV and 25%, with differences under 50% off and 85% right in sign). RPBE met it. Trends between faces are barely tested. No measured case had a halogen, a precursor or a large ligand, or was on Mo or a silicide.", "A random 162 steps were searched again on PET-MAD alone, about three times as hard and from another seed. In rev-vdW-DF2 its top was over 0.1 eV lower (about 14% of a typical barrier) in 24, and that much higher in 11. Only 10 of the lower ones were converged saddles that lead to the products, and those were at most 0.5 eV lower.", "As a test of the program alone, VASP made r²SCAN+rVV10 single points on the same structures for 1099 steps of smaller fragments without spin. Its barriers differed from our DFT code's by a mean 0.004 eV (0.6% of their mean size), and by at most 0.03."], "outcome": "The top is a saddle that was converged on DFT's forces, with a negative curvature along its mode. DFT relaxations from its two sides gave the structures before and after it. Those could stop at 0.05 eV/Å, so either may be a shelf and no true minimum.", "top_above_the_reactants_eV": {"rev-vdW-DF2": 0.8, "r²SCAN+rVV10": 1.1, "optB88-vdW": 0.71, "RPBE": 0.67, "range": "0.43 eV, 52% of their mean size (0.39 eV without RPBE)"}, "reaction_energy_eV": {"rev-vdW-DF2": -1.09, "r²SCAN+rVV10": -0.86, "optB88-vdW": -1.24, "RPBE": -0.98, "range": "0.38 eV, 36% of their mean size (0.38 eV without RPBE)", "signs": "agree"}, "rates": {"about": "By transition-state theory, at kT/h over the highest in free energy of the top and the two sides, with no tunnelling, diffusion or count of equivalent paths. Where two fragments meet, a constant is per site, and is to be multiplied by both coverages. The adsorbate's atoms vibrate harmonically on a rigid slab, with imaginary modes and those under 50 cm⁻¹ raised to that, which understates the entropy of what is loosely bound.", "°C": [200, 300, 400], "forward": {"rev-vdW-DF2_zero_point_change_to_the_top_eV": -0.05, "rev-vdW-DF2_prefactor_over_the_top_at_300_°C_per_s": "3.2e+13", "log10_rate_constant_per_s": {"rev-vdW-DF2": [5.4, 6.9, 7.9], "r²SCAN+rVV10": [2.2, 4.3, 5.7], "optB88-vdW": [6.3, 7.6, 8.6], "RPBE": [6.7, 8.0, 8.9], "range": [4.5, 3.7, 3.2], "range_without_RPBE": [4.1, 3.3, 2.9]}}, "backward": {"rev-vdW-DF2_zero_point_change_to_the_top_eV": -0.02, "rev-vdW-DF2_prefactor_over_the_top_at_300_°C_per_s": "1.7e+13", "log10_rate_constant_per_s": {"rev-vdW-DF2": [-6.7, -3.2, -0.7], "r²SCAN+rVV10": [-7.5, -3.8, -1.3], "optB88-vdW": [-7.4, -3.8, -1.2], "RPBE": [-4.2, -1.1, 1.1], "range": [3.3, 2.7, 2.4], "range_without_RPBE": [0.8, 0.6, 0.6]}}}, "in_rev-vdW-DF2": {"apart": {"CC(O)CHC(CF2)O*": "C to 4 Al; C to 1 Al; O to 1 Al (×2); C to 1 Cu", "CCCHC(CF2)O*": "C to 3 Al; C to 1 Al and 1 Cu; C to 1 Cu; O to 2 Al", "O*": "O to 3 Al"}, "along_the_path": {"before": {"eV_against_the_top_on_the_structures_mesh": -0.63, "parting_C2–O3_Å": 1.4, "bonded": "C to 3 Al; C to 1 Cu (×2); O to 2 Al; O to 1 Al"}, "top": {"eV_against_the_top_on_the_structures_mesh": 0.0, "parting_C2–O3_Å": 1.97, "bonded": "C to 3 Al; C to 1 Cu (×2); O to 2 Al; O to 1 Al"}, "after": {"eV_against_the_top_on_the_structures_mesh": -1.24, "parting_C2–O3_Å": 3.58, "bonded": "C to 3 Al; C to 1 Al and 1 Cu; O to 2 Al and 1 Cu; C to 1 Cu; O to 1 Al"}}, "at_the_top": {"bonds_to_the_slab_Å": {"C1–Al(s)": [1.98, 2.09, 2.11], "C2–Cu(s)": [2.37], "O3–Al(s)": [1.81, 1.85], "C4–Cu(s)": [2.33], "O7–Al(s)": [1.77]}, "own_bonds_Å": {"C1–C2": 1.34, "C2–C4": 1.38, "C4–C6": 1.46, "C6–O7": 1.34, "C6–C8": 1.36, "C8–F9": 1.33, "C8–F10": 1.32}, "bader_charge_e": -3.88, "bader_charges_e": {"C1": -1.52, "C2": -0.16, "O3": -1.46, "C4": -0.04, "C6": 0.69, "O7": -1.35, "C8": 1.13, "F9": -0.64, "F10": -0.63}, "work_function_eV": {"clean": 4.6, "with_it": 4.75}, "d_band_centre_of_the_bonded_atoms_when_clean_eV": -3.3, "largest_move_of_a_slab_atom_Å": 0.52, "wavenumbers_cm-1": "373i 25 70 92 129 163 198 236 289 319 379 388 422 439 482 492 523 572 591 672 785 851 1038 1082 1248 1280 1310 1577 1636 3115", "structure_Å": "C1 0.00 0.00 -0.01; C2 0.67 -0.71 0.91; O3 0.06 -2.59 0.89; C4 1.70 -0.70 1.82; H5 1.90 -1.59 2.43; C6 2.33 0.56 2.22; O7 2.06 1.69 1.55; C8 3.21 0.58 3.25; F9 3.53 -0.48 3.98; F10 3.84 1.67 3.67; Al(s) 0.52 -0.76 -1.89; Al(s) -1.72 0.93 -0.31; Al(s) 1.27 1.69 -0.03; Cu(s) 2.72 -1.01 -0.25; Al(s) 1.30 -3.27 -0.30; Al(s) -1.53 -2.45 0.03"}}, "run_times": ["a search for a fragment's poses with the learned potential PET-MAD (82 atoms): 1,064 s on 16 vCPUs (AMD EPYC).", "a search for a step's saddles with the learned potential PET-MAD (82 atoms): 414 s on 16 vCPUs (Intel Xeon).", "rev-vdW-DF2 search for a saddle and its ends in our DFT code, with the learned potential PET-MAD choosing the steps, 2 runs (82 atoms): 366 to 580 s each on 16 vCPUs (AMD EPYC).", "rev-vdW-DF2 relaxation of a slab in our DFT code (72 atoms): 53 s on 16 vCPUs (Intel Xeon).", "rev-vdW-DF2 single point on a slab in our DFT code, with a search for lower electronic states, 3 runs (72 to 82 atoms): 18 to 450 s each on 16 vCPUs (AMD EPYC, Intel Xeon).", "r²SCAN+rVV10 single point on a slab in our DFT code, with a search for lower electronic states, 2 runs (72 to 82 atoms): 248 to 322 s each on 16 vCPUs (AMD EPYC, Intel Xeon).", "optB88-vdW single point on a slab in our DFT code, with a search for lower electronic states, 2 runs (72 to 82 atoms): 32 to 129 s each on 16 vCPUs (Intel Xeon).", "RPBE single point on a slab in our DFT code, with a search for lower electronic states, 2 runs (72 to 82 atoms): 27 to 40 s each on 16 vCPUs (AMD EPYC).", "searches for saddles and their ends with a learned potential, and not DFT (82 atoms): 14 s on one shared H100.", "rev-vdW-DF2 force constants of an adsorbate by finite differences in our DFT code, 2 runs (82 atoms): 403 to 1,246 s each on 16 vCPUs (AMD EPYC, Intel Xeon)."]}